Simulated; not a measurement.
{"formula": "CoPS3", "space_group": "C2/m", "property": "relaxed structure and ground state", "method": {"name": "rVV10", "program": "VASP 6.6.1", "in_general": "The crystal is relaxed with density functional theory in VASP, a plane-wave PAW code, using rVV10, a nonlocal van der Waals functional, with spin. DFT starts from a learned potential's guess (PET-MAD or PET-OMat) where that lies near the starting structure, and from the starting structure too where the guess goes far. A few collinear magnetic orders are tried wherever a moment survives, and the relaxation keeps the starting symmetry unless such an order lowers it. All this is at 0 K, for perfectly ordered crystals, without zero-point energy, spin–orbit coupling or a Hubbard U. VASP gives the energies, forces and stresses, and our own optimiser moves the atoms and the cell, with the stress corrected for the finite cutoff.", "caveats": ["This functional's exchange is a GGA's, which makes a magnetic insulator's gap far too narrow, or closes it. In our test rev-vdW-DF2 gave NiCl₂ 1.0 eV, where HSE06 gave 4.2.", "The ground state's runs didn't search the filling of the open d or f shell, so a state of lower energy, perhaps with a gap, may have been missed."]}, "notes": ["This functional's exchange is a GGA's, which makes a magnetic insulator's gap far too narrow, or closes it. In our test rev-vdW-DF2 gave NiCl₂ 1.0 eV, where HSE06 gave 4.2."], "caution": "Some of these results are doubtful; see the notes after them.", "values": {"volume_Å3_per_atom": 18.12, "density_g_per_cm3": 3.41, "formation_energy_eV_per_atom": -0.253, "band_gap_eV": 0.0, "magnetic_order": "antiferromagnetic", "net_spin_moment_μB_per_formula_unit": 0.0, "largest_atomic_spin_moment_μB": 0.85}, "structure": {"cell": {"a": 5.831, "b": 10.096, "c": 6.466, "beta": 107.83}, "sites": [["Co", "4g", 0, 0.1673, 0], ["P", "4i", 0.4382, 0, 0.8211], ["S", "4i", 0.2265, 0, 0.2355], ["S", "8j", 0.2424, 0.1773, 0.7641]], "relaxed_in": "rVV10", "starting_structure": "a calculated one from the Materials Project", "before_relaxation": {"space_group": "C2/m", "cell": {"a": 5.77, "b": 9.993, "c": 6.86, "beta": 106.34}, "sites": [["Co", "4g", 0, 0.1667, 0], ["P", "4i", 0.4443, 0, 0.8357], ["S", "4i", 0.2189, 0, 0.2182], ["S", "8j", 0.25, 0.1773, 0.7826]]}}, "notes_on_the_results": {"notes": ["Relaxed CoPS₃: space group C2/m, 10 atoms in the primitive cell, 18.12 Å³ per atom, 3.41 g/cm³", "Neighbours: Co has 6 S (2 at 2.37 and 4 at 2.38 Å) [CoS₆ octahedron, angles 87 to 97°]. P has 3 S (2 at 2.09 and 1 at 2.10 Å) and 1 P at 2.20 Å. S1 has 1 P at 2.10 Å and 2 Co at 2.38 Å. S2 has 1 P at 2.09 Å and 2 Co at 2.37 and 2.38 Å. The shortest Co–Co distance is 3.36 Å.", "The strongest bonds, judged by their lengths, form layers, and the shortest contact between those is P–S at 3.61 Å.", "Formation energy: −0.253 eV per atom, from ferromagnetic hcp Co (space group P6_3/mmc), black P (space group Cmce; measured enthalpies usually start from red P or else from white P, which lies higher) and orthorhombic S₈ (space group Fddd).", "Magnetism: antiferromagnetic, with no net moment. Spins are opposed in all of the Co–Co pairs at 3.36 Å and in none at 3.38 Å. The moments within atomic spheres, whose radii are about 0.4 of each atom's shortest bond and so grow with it, are Co ±0.85 μB.", "This is the lowest state found from 18 collinear starts. On the structure relaxed from parallel spins, rougher runs with fewer k-points give the states these energies in meV per Co, by the share of Co–Co pairs that are opposed: 2/3 at 3.36 Å, half at 6.43 Å and all at 6.45 Å, −13.1; 2/3 at 3.36 Å, half at 6.43 Å and none at 6.45 Å, −12.8; this order (2/3 at 3.36 Å, none at 6.43 Å and all at 6.45 Å), −11.6; 2/3 at 3.36 Å, all at 6.43 Å and none at 6.45 Å, −10.6; parallel, 0; all at 3.36 Å, all at 6.43 Å and none at 6.45 Å (0.7 μB on Co), +51. With each relaxed and with the full k-points, this state lies 12.8 meV per Co below parallel spins. The order that is lowest in the list has no final run to set against this one, so the pattern of the opposed spins is in doubt. The list leaves out further states, from +6.2 up.", "Band gap (rVV10): none, as the valence and conduction bands overlap, by at least 0.29 eV. The density of states at the Fermi level, averaged over about 0.1 eV, is 0.23 per eV per atom."], "on_the_method": {"caveats": ["The order that is lowest in the list has no final run to set against this one, so the pattern of the opposed spins is in doubt."]}}, "run_times": {"this_calculation": ["The learned potential PET-OMat, first guess at the structure, which DFT may not use (10 atoms): 9 s on 4 vCPUs (AMD EPYC).", "VASP, rVV10 single point, 9 runs (10 atoms, light settings): from 34 s (24 k-points, spin-polarised) to 3.6 min (180 k-points, spin-polarised) on 16 vCPUs, summing to 22 min.", "VASP, rVV10 single point, 13 runs (20 atoms, spin-polarised, light settings): from 2.5 min to 3.6 min (both of those: 80 k-points) on 32 vCPUs, summing to 40 min.", "The learned potential PET-OMat, finite-difference Hessian to precondition DFT's relaxation, 9 runs: from 8 s (10 atoms) to 15 s (20 atoms) on 4 vCPUs, summing to 1.7 min.", "VASP, rVV10 relaxation, 5 runs (10 atoms, spin-polarised): from 12 min (294 k-points, 3 steps) to 41 min (100 k-points, 10 steps) on 16 vCPUs, summing to 1.8 h.", "VASP, rVV10 relaxation, 4 runs (20 atoms, spin-polarised): from 15 min (64 k-points, 6 steps) to 29 min (72 k-points, 7 steps) on 32 vCPUs, summing to 88 min.", "VASP, rVV10 single point with band energies (20 atoms, 144 k-points, bands at 161 k-points, spin-polarised): 19 min on 32 vCPUs (Intel Xeon).", "Together these used 112 vCPU-hours."]}}